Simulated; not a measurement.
{"formula": "RbAgThSe3", "space_group": "Cmcm", "property": "Bader charges", "method": {"name": "r²SCAN+rVV10, with Bader's analysis of the density", "program": "our DFT code", "known_error": "In our tests on over 100 crystals, our DFT code's and VASP's mean charges of an element differed by 0.01 e in the median, and by about 0.3 e at most, in perchlorates, where our DFT code's match a calculation with all the electrons."}, "notes": ["Sites are numbered by element in the order of the structure's list, and are given only where an element's atoms differ by 0.05 e or more.", "A Bader charge is not an oxidation state: in a salt it's usually smaller, and in an alloy it also counts how the atoms share the space.", "Our own script averages the atoms' charges, and gives any maximum of the density on a bond between two like atoms of a non-metal or metalloid to those atoms.", "The values leave out spin–orbit coupling.", "The remaining notes are on the crystal's structure and ground state.", "r²SCAN+rVV10 puts Cu's and Ag's filled d levels too high, so such a compound's gap is typically 0.6 to 1.1 eV too narrow, and can close."], "structure": {"cell": {"a": 4.315, "b": 14.827, "c": 11.043}, "sites": [["Rb", "4c", 0, 0.2537, 0.25], ["Ag", "4c", 0, 0.5389, 0.25], ["Th", "4a", 0, 0, 0], ["Se", "4c", 0, 0.9324, 0.25], ["Se", "8f", 0, 0.3704, 0.5467]], "relaxed_in": "r²SCAN+rVV10", "starting_structure": "a calculated one from the Open Quantum Materials Database"}, "values": {"mean_charges_e": {"Rb": 0.82, "Ag": 0.14, "Th": 2.22, "Se": -1.06}, "charges_of_unlike_sites_e": {"Se1": -1.02, "Se2": -1.08}, "mean_basin_volumes_Å3": {"Rb": 27.9, "Ag": 21.2, "Th": 21.7, "Se": 35.3}}, "ground_state": {"method": "r²SCAN+rVV10", "program": "our DFT code", "energy_above_hull_meV_per_atom": 0, "magnetic_order": "none"}, "run_times": {"this_property": ["Our DFT code, r²SCAN+rVV10 single point with Bader charges (12 atoms, 120 k-points): 56 s on 4 vCPUs (Intel Xeon)."]}}